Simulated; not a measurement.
{"step": "Rh(acac)(cod)* → Rh(CH3C(O)CHC(CH2)O)(cod)* + H*", "covered_by": "CO*, 9 in the cell, or 5.7 a nm²", "abbreviations": {"acac": "acetylacetonate, C5H7O2", "cod": "1,5-cyclooctadiene, C8H12"}, "face": "Rh(111)", "about": "Part of a network of reactions for the thermal atomic layer deposition of Rh on itself. The slab was cut from the crystal at rev-vdW-DF2's lattice (a = 3.811 Å), and is 6.6 Å thick, with its lowest 50% of atoms held. In rev-vdW-DF2's tests of this slab with Cl, CO and an adatom, a finer k-mesh than the energies' moved an energy of adsorption by up to 0.01 eV (0.6%), a wider cell (where the site was the same) by 0.04 eV (2.1%), and more held layers by 0.06 eV (3.0%), where the percentages are of those energies' mean size. The clean slab has no moment in rev-vdW-DF2, but r²SCAN+rVV10 has a magnetic state that is 3 meV an atom lower, which isn't used.", "method": "Plane-wave PAW DFT in our DFT code. rev-vdW-DF2 made the structures and vibrations, from starts that learned potentials proposed, and r²SCAN+rVV10, optB88-vdW and RPBE are single points on those structures. optB88-vdW is close kin to rev-vdW-DF2, so their agreement shows little. RPBE has no dispersion, so it binds large fragments too weakly, to the slab and to each other. A star marks what is adsorbed. Energies are electronic, with no zero-point energy unless they say so. PET-MAD ran with D3 dispersion. The slab is Rh100, with its lowest 50 atoms held, in a cell of 1.57 nm² by 25 Å, with a dipole correction. Its k-mesh is 2×2 shifted for structures and 3×3 for energies, which are extrapolated from a Gaussian smearing of 0.2 eV. Each energy had a search for lower electronic states. rev-vdW-DF2's also tested for a magnet, and the other methods have spin only where it found one. In a bond or a structure the slab's atoms are marked (s) and the layer's (l), and z is from the slab's highest atom under the layer alone. Atoms count as bonded within 1.22 times the sum of their covalent radii plus 0.1 Å, and hollows of different stacking aren't told apart. Wavenumbers are with the slab held still, so by the reduced mass the stretch of a bond to one of its atoms is too low, by up to about half where that atom is much the lighter. The layer is held still too, so the stretch of a heavy atom's bond to one of its light atoms can be several times too low. The layer's copies are spectators, and whatever the equation names is added to them. Every structure has that same count, which stay whole on the slab but are arranged anew, and its energy is taken against the layer alone, as its own search arranged it, which needn't be the lowest way. What is added can squeeze the spectators into the rest of a small cell, which can cost more than on a wide face at this coverage. Only a metal atom that is added, bare or in a complex, may bond to spectators, and not if one of its ligands is their like. Any other bond to one counts as another species, and so as another step. Whether such a layer would form, or last at a process's temperature, isn't tested here. Each reactant and product is at its lowest found, in a cell of its own with the whole layer. But Rh(acac)(cod)* was sought by landing the free molecule, so a lower form may lie behind a barrier. A path may pass through such a form, and the values still count from the given one.", "the_layer_alone_in_rev-vdW-DF2": {"copies_by_their_bonds": {"C to 3 Rh": 9}}, "search": "The learned potential PET-MAD began 18 scans and 40 guesses with the bonds half made, tried tops in 64 further arrangements of the spectators, and refined the lowest. DFT tried 3 of its lowest paths, and a lower one may exist. Moves between sites, of the spectators too, are taken to be faster than the step.", "known_errors": ["Against 15 barriers of small molecules on Ru, Rh, Ir and NiAl, derived from measurements (three are those of functionals that match molecular beams, one of them RPBE), the mean absolute error was 0.41 eV (46% of the mean size) in rev-vdW-DF2, 0.50 (55%) in r²SCAN+rVV10, 0.35 (39%) in optB88-vdW and 0.16 (18%) in RPBE. On average rev-vdW-DF2 put the 7 from the gas 0.56 eV (77%) too low, the 5 splittings on the surface 0.29 eV (31%) too low and the 3 recombinations 0.28 eV (22%) too high. In rev-vdW-DF2, 29 differences between them of over 0.2 eV (0.87 on average) were 58% off, and 86% had the right sign. So rev-vdW-DF2 missed our pass mark (0.2 eV and 25%, with differences under 50% off and 85% right in sign). RPBE met it. Trends between faces are barely tested. No measured case had a halogen, a precursor or a large ligand, or was on Mo or a silicide.", "In all 26 whole reactions that were checked against tabulated enthalpies (of metal halides, carbonyls and RuO₄), all four methods put the way from the gaseous precursor to the film too far uphill, by a mean 1.6 to 1.9 eV a molecule (47% to 57% of the mean size). Their spread doesn't show this error, and how it's shared among the steps is unknown.", "That check is of clean faces. Among spectators only two values were checked, water's binding among O on Ru and CO's barrier to burning among O on Rh (with 0.44 of a layer, against the measured 0.5), and the mean absolute error was 0.18 eV (20% of the mean size) in rev-vdW-DF2, 0.33 (37%) in r²SCAN+rVV10, 0.18 (21%) in optB88-vdW and 0.27 (30%) in RPBE. These are too few for a pass.", "A lower arrangement may exist. A fragment that is no step's reactant has seldom had such a start.", "Of 161 random states and tops on covered faces, a search twice as long from another seed found one lower by over 0.1 eV for 29 (18%), by 1.12 eV at most, and only a higher one for 25. It found one for 1 of the 2 that had none.", "In 14 random cases with no spin in the narrower cells, VASP's r²SCAN+rVV10 gave the saddles' heights over their two ends within 0.008 eV of this program's on average (1.0% of their mean size), and 0.04 eV at worst."], "outcome": "The top is a saddle that was converged on DFT's forces, with a negative curvature along its mode. DFT relaxations from its two sides gave the structures before and after it. Those could stop at 0.05 eV/Å, so either may be a shelf and no true minimum.", "top_above_the_reactants_eV": {"covered": {"rev-vdW-DF2": 0.45, "r²SCAN+rVV10": 0.42, "optB88-vdW": 0.6, "RPBE": 0.61, "range": "0.19 eV, 37% of their mean size (0.18 eV without RPBE)"}, "clean": {"rev-vdW-DF2": 0.44, "r²SCAN+rVV10": 0.38, "optB88-vdW": 0.55, "RPBE": 0.55}}, "top_above_the_free_molecule_eV": {"covered": {"rev-vdW-DF2": -2.41, "r²SCAN+rVV10": -3.33, "optB88-vdW": -2.53, "RPBE": 1.84, "range": "5.17 eV, 205% of their mean size (0.92 eV without RPBE)", "signs": "differ, but only by RPBE's"}, "clean": {"rev-vdW-DF2": -2.24, "r²SCAN+rVV10": -2.99, "optB88-vdW": -2.2, "RPBE": 1.06}}, "rise_of_the_top_from_the_clean_face_eV": {"rev-vdW-DF2": -0.16, "r²SCAN+rVV10": -0.34, "optB88-vdW": -0.33, "RPBE": 0.78, "range": "1.12 eV, 278% of their mean size (0.18 eV without RPBE)", "signs": "differ, but only by RPBE's"}, "rates": {"about": "By transition-state theory, at kT/h over the highest in free energy of the top and the two sides, with no tunnelling, diffusion or count of equivalent paths. Where two fragments meet, a constant is per site, and is to be multiplied by both coverages. The adsorbate's atoms vibrate harmonically on a rigid slab, with imaginary modes and those under 50 cm⁻¹ raised to that, which understates the entropy of what is loosely bound. They leave out the layer's own vibrations and the entropy of its arrangements. The products apart have no energy here, so no rise to them is counted.", "°C": [200, 300, 400], "forward": {"rev-vdW-DF2_zero_point_change_to_the_top_eV": -0.15, "rev-vdW-DF2_prefactor_over_the_top_at_300_°C_per_s": "7.1e+12", "log10_rate_constant_per_s": {"rev-vdW-DF2": [9.6, 10.2, 10.7], "r²SCAN+rVV10": [10.0, 10.5, 10.9], "optB88-vdW": [8.0, 8.9, 9.5], "RPBE": [7.8, 8.8, 9.4], "range": [2.2, 1.7, 1.5], "range_without_RPBE": [2.0, 1.6, 1.4]}}, "from_the_gas": {"about": "Of an ideal gas that is trapped at every collision, and then either leaves or takes this step, on 15 sites a nm². It assumes a free way to where the path begins, which may be a ready hole in the layer, so the real chance may be orders of magnitude lower.", "collisions_per_site_and_s_at_10_Pa": [4600.0, 4200.0, 3800.0], "log10_chance_per_collision_if_the_way_in_is_free": {"rev-vdW-DF2": [0.0, 0.0, 0.0], "r²SCAN+rVV10": [0.0, 0.0, 0.0], "optB88-vdW": [0.0, 0.0, 0.0], "RPBE": [-25.7, -22.5, -20.2], "range": [25.7, 22.5, 20.2], "range_without_RPBE": [0.0, 0.0, 0.0]}}}, "in_rev-vdW-DF2": {"apart": {"Rh(acac)(cod)*": "Rh to 2 Rh; C to 1 Rh (×3); O to 1 Rh (×2)", "H*": "H to 3 Rh"}, "along_the_path": {"before": {"eV_against_the_top_on_the_structures_mesh": -0.48, "parting_C11–H13_Å": 1.09, "bonded": "Rh to 2 Rh; C to 1 Rh (×3); O to 1 Rh (×2)"}, "top": {"eV_against_the_top_on_the_structures_mesh": 0.0, "parting_C11–H13_Å": 1.44, "bonded": "Rh to 1 Rh; C to 1 Rh (×4); O to 1 Rh (×2); H to 2 Rh"}, "after": {"eV_against_the_top_on_the_structures_mesh": -0.44, "parting_C11–H13_Å": 2.31, "bonded": "Rh to 1 Rh; O to 1 Rh (×2); C to 1 Rh (×2); H to 3 Rh"}}, "at_the_top": {"bonds_to_the_slab_Å": {"Rh1–Rh(s)": [2.93], "C6–Rh(s)": [2.44], "O7–Rh(s)": [2.14], "C8–Rh(s)": [2.18], "C10–Rh(s)": [2.36], "C11–Rh(s)": [2.28], "H13–Rh(s)": [1.71, 2.0], "O15–Rh(s)": [2.13]}, "own_bonds_Å": {"C2–C6": 1.5, "Rh1–O7": 2.13, "C6–O7": 1.34, "C6–C8": 1.43, "C8–C10": 1.46, "C10–C11": 1.44, "Rh1–O15": 2.1, "C10–O15": 1.34, "Rh1–C16": 2.15, "Rh1–C18": 2.12, "C16–C18": 1.41, "C18–C20": 1.52, "C20–C23": 1.54, "Rh1–C26": 2.12, "C23–C26": 1.51, "Rh1–C28": 2.17, "C26–C28": 1.41, "C28–C30": 1.52, "C16–C33": 1.5, "C30–C33": 1.53}, "bader_charge_e": 0.22, "bader_charges_e": {"Rh1": 0.63, "C2": 0.01, "C6": 0.58, "O7": -1.05, "C8": -0.09, "C10": 0.56, "C11": -0.1, "O15": -1.05, "C16": -0.07, "C18": -0.07, "C20": 0.05, "C23": 0.05, "C26": -0.06, "C28": -0.08, "C30": 0.05, "C33": 0.04}, "work_function_eV": {"the_layer_alone": 6.86, "with_it": 5.12}, "wavenumbers_cm-1": "765i 50 57 71 75 85 94 120 126 170 190 208 210 231 248 255 269 278 296 327 360 369 375 385 400 410 433 472 483 498 500 536 554 593 658 666 681 763 776 813 814 828 854 856 875 884 909 915 947 958 960 967 984 987 1000 1041 1046 1070 1077 1118 1136 1149 1165 1191 1209 1223 1251 1259 1280 1283 1285 1296 1319 1340 1342 1351 1359 1399 1400 1411 1419 1428 1448 1452 1458 1476 1543 2646 2898 2910 2910 2939 2946 2954 2960 2967 2975 2981 3003 3022 3025 3054 3061 3070 3096", "to_the_nearest_spectators_Å": ["H9–O(l) 2.20", "H13–C(l) 2.37", "H29–O(l) 2.41"], "structure_Å": "Rh1 0.00 0.00 2.60; C2 2.35 -3.49 2.82; H3 3.31 -3.28 2.33; H4 2.45 -3.09 3.85; H5 2.18 -4.57 2.88; C6 1.21 -2.76 2.18; O7 1.44 -1.45 2.00; C8 -0.08 -3.38 2.13; H9 -0.13 -4.38 2.57; C10 -1.36 -2.70 2.03; C11 -2.60 -3.39 2.31; H12 -2.53 -4.41 2.69; H13 -3.55 -3.38 1.23; H14 -3.35 -2.77 2.82; O15 -1.45 -1.36 1.93; C16 -1.50 1.48 3.00; H17 -2.36 1.30 2.33; C18 -1.37 0.60 4.10; H19 -2.09 -0.23 4.15; C20 -0.69 0.97 5.40; H21 -1.22 0.49 6.24; H22 -0.77 2.06 5.57; C23 0.79 0.53 5.41; H24 1.38 1.13 6.13; H25 0.85 -0.51 5.75; C26 1.42 0.62 4.04; H27 2.30 -0.03 3.89; C28 1.27 1.68 3.13; H29 2.04 1.75 2.36; C30 0.51 2.96 3.41; H31 1.00 3.79 2.87; H32 0.60 3.22 4.48; C33 -0.96 2.88 2.99; H34 -1.60 3.56 3.58; H35 -1.05 3.27 1.95; Rh(s) 0.34 1.08 -0.11; Rh(s) 0.41 -3.58 0.02; Rh(s) 1.70 -1.24 -0.12; Rh(s) -2.31 -3.55 0.05; Rh(s) -5.03 -3.63 -0.09; Rh(s) -1.04 -1.19 -0.16; O(l) 0.18 -6.55 2.58; C(l) -5.08 -5.18 1.36; O(l) 4.43 1.59 2.51"}}, "notes": ["In RPBE the reactant lies above the free molecule at this structure, so barriers and rates from that state mean little there."], "doubts": ["The barrier to getting through the layer from the gas has no estimate here, and may be what limits this step."], "run_times": ["a search for a fragment's layers with the learned potential PET-MAD (162 atoms): 3,281 s on 16 vCPUs (AMD EPYC).", "anneals by molecular dynamics, and relaxations with a learned potential, and not DFT (118 atoms): 119 s on one shared H100.", "relaxations with a learned potential, and not DFT (118 atoms): 2 s on one shared H100.", "rev-vdW-DF2 relaxation of a slab in our DFT code, 4 runs (118 atoms): 148 to 1,410 s each on 16 vCPUs (AMD EPYC, Intel Xeon).", "rev-vdW-DF2 single point on a slab in our DFT code, with a search for lower electronic states, 3 runs (118 to 153 atoms): 72 to 1,642 s each on 16 vCPUs (AMD EPYC).", "a search for a fragment's poses with the learned potential PET-MAD (135 atoms): 2,110 s on 16 vCPUs (AMD EPYC).", "a search for a step's saddles with the learned potential PET-MAD, 2 runs (135 to 153 atoms): 1,561 to 1,804 s each on 16 vCPUs (AMD EPYC).", "a search for a fragment's poses among spectators with the learned potential PET-MAD (153 atoms): 4,240 s on 16 vCPUs (Intel Xeon).", "rev-vdW-DF2 search for a saddle and its ends in our DFT code, with the learned potential PET-MAD choosing the steps (153 atoms): 2,547 s on 16 vCPUs (AMD EPYC).", "r²SCAN+rVV10 single point on a slab in our DFT code, with a search for lower electronic states, 2 runs (118 to 153 atoms): 504 to 707 s each on 16 vCPUs (AMD EPYC, Intel Xeon).", "optB88-vdW single point on a slab in our DFT code, with a search for lower electronic states, 2 runs (118 to 153 atoms): 127 to 162 s each on 16 vCPUs (AMD EPYC).", "RPBE single point on a slab in our DFT code, with a search for lower electronic states, 2 runs (118 to 153 atoms): 99 to 118 s each on 16 vCPUs (AMD EPYC).", "rev-vdW-DF2 force constants of an adsorbate by finite differences in our DFT code, 6 runs (153 atoms): 1,331 to 5,128 s each on 16 vCPUs (AMD EPYC, Intel Xeon)."]}